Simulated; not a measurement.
{"material": "RuAl on SiGe(110)", "family": "metallic compounds on silicon and germanium", "design": {"semiconductor": "SiGe", "face": "(110)", "contact": "RuAl"}, "name": "RuAl on SiGe(110)", "semiconductor": "SiGe", "semiconductor_face": "(110)", "contact": "RuAl", "contact_structure": "CsCl type", "contact_space_group": "Pm-3m", "spin": "none, so any magnetic order is left out", "terminating_element": null, "segregated_element": null, "method": "Periodic cells of alternating semiconductor and contact, each with two interfaces and its own orientation of the contact, which takes the strain. The learned potential PET-MAD chose each cell's endings and arrangement. Our DFT code then relaxed all but the semiconductor's middle in r²SCAN (PAW, 480 eV). A barrier joins r²SCAN's Fermi level to the bulk's HSE06 band edges through the electrostatic potential in that middle, with spin–orbit coupling in the valence edge. It and the interface energy are means of the cell's two interfaces. The interface energy is against the bulk semiconductor and the strained contact, whose strain energy is the learned potential's, at the chemical potentials given, which are in the middle of any range that is left free, and against the pure element for any added atoms. That with no reservoir has each cell at the potentials that favour it least, of those that the two crystals allow. A relaxation has settled once its forces are under 0.12 eV/Å and the next step promises under 0.03 eV, or once they are under 0.35 eV/Å and two steps have gained under 0.03 eV.", "check_against_measurements": {"summary": "This method failed its comparison with measurements on such contacts. Against published barriers of 12 compound contacts on Si and Ge, half of them sputtered nitrides and most with one reading, it was 0.30 eV off (root mean square). The difference between two contacts was 0.36 eV off, which is worse than the 0.26 eV of predicting none, and had the right sign in only 7 of 18 pairs that differ by 0.2 eV or more. Three of the nitrides, including the worst miss, had an amorphous layer at the interface, which the calculation lacks, but it fails without them too. SiGe and interface energies are unchecked. So these values are this method's, and aren't known to be a real contact's.", "properties": {}}, "notes": ["every interface is clean and at 0 K; the search lets the outer 3 to 4 Å of each crystal mix, which for a reactive metal can take up most or all of the contact, as that may be only 11 Å thick", "the search is short and can miss the lowest arrangement, and the barriers have no image lowering or band bending", "the k-mesh is shifted to leave out the zone's centre, so states at a band's very edge aren't sampled; a negative barrier means that the Fermi level lies in the band, and its size is rough", "VASP supplied the band edges' small steps from the k-mesh to the true extrema, and the spin–orbit shift", "SiGe is an ordered crystal, which stands for the alloy with equal parts"], "caution": "Some of these results are doubtful; see the notes after them.", "electron_barrier_eV": 0.86, "hole_barrier_eV": 0.18, "hse06_band_gap_eV": 1.03, "interface_energy_J_per_m2": 0.37, "interface_energy_with_no_reservoir_J_per_m2": 1.06, "values_are": "means over the cells", "cells_without_a_result": 0, "barrier_standard_error_eV": 0.1, "barrier_standard_error_is": "from the 0.14 eV by which such a contact's cells usually scatter", "chemical_potentials_against_the_elements_eV": {"Si": 0.01, "Ge": 0.01, "Ru": -0.71, "Al": -0.71}, "cells": [{"contact_face": "(100)", "contact_strains_percent": [3.9, -2.0], "area_angstrom2": 108.7, "formula": "Al48Ge65Ru60Si67", "electron_barrier_eV": 0.9, "hole_barrier_eV": 0.14, "interface_energy_J_per_m2": 0.35, "rough_electron_barriers_at_the_semiconductors_upper_and_lower_faces_from_the_field_in_its_middle_eV": [0.8, 1.0], "depth_of_the_deepest_atom_whose_bonding_differs_from_the_bulks_angstrom": 3.6, "k_mesh": [4, 2, 1], "largest_force_eV_per_angstrom": 0.033, "relaxation_settled": true, "thickest_mixed_layer_angstrom": 0.0, "contact_atoms": 108, "contact_atoms_over_3.6_angstrom_from_the_semiconductors": 60, "structure_from_the_learned_potential": {"lattice_angstrom": [[3.921, 5.545, 0.0], [-11.762, 11.089, 0.0], [-3.858, 8.207, 38.343]], "species": ["Ru", "Ru", "Ru", "Ru", "Ru", "Ru", "Ru", "Ru", "Ru", "Ru", "Ru", "Ru", "Al", "Al", "Al", "Al", "Al", "Al", "Al", "Al", "Al", "Al", "Al", "Al", "Ru", "Ru", "Ru", "Ru", "Ru", "Ru", "Ru", "Ru", "Ru", "Ru", "Ru", "Ru", "Si", "Si", "Si", "Si", "Si", "Si", "Si", "Ge", "Ge", "Ge", "Ge", "Ge", "Ge", "Ge", "Si", "Si", "Ge", "Ge", "Ge", "Si", "Si", "Si", "Si", "Ge", "Si", "Ge", "Ge", "Ge", "Si", "Si", "Ge", "Si", "Si", "Si", "Si", "Si", "Ge", "Ge", "Ge", "Ge", "Ge", "Si", "Si", "Si", "Si", "Si", "Ge", "Ge", "Ge", "Ge", "Ge", "Si", "Si", "Si", "Si", "Si", "Ge", "Ge", "Ge", "Ge", "Ge", "Si", "Si", "Si", "Si", "Si", "Ge", "Ge", "Ge", "Ge", "Ge", "Si", "Si", "Si", "Si", "Si", "Ge", "Ge", "Ge", "Ge", "Ge", "Si", "Si", "Si", "Si", "Si", "Ge", "Ge", "Ge", "Ge", "Ge", "Si", "Si", "Si", "Si", "Si", "Ge", "Ge", "Ge", "Ge", "Ge", "Ge", "Si", "Ge", "Ge", "Si", "Ge", "Si", "Si", "Si", "Ge", "Ge", "Si", "Si", "Ge", "Ge", "Si", "Si", "Ge", "Ge", "Ge", "Ge", "Ge", "Ge", "Ge", "Si", "Si", "Si", "Si", "Si", "Si", "Si", "Ru", "Ru", "Ru", "Ru", "Ru", "Ru", "Ru", "Ru", "Ru", "Ru", "Ru", "Ru", "Al", "Al", "Al", "Al", "Al", "Al", "Al", "Al", "Al", "Al", "Al", "Al", "Ru", "Ru", "Ru", "Ru", "Ru", "Ru", "Ru", "Ru", "Ru", "Ru", "Ru", "Ru", "Al", "Al", "Al", "Al", "Al", "Al", "Al", "Al", "Al", "Al", "Al", "Al", "Ru", "Ru", "Ru", "Ru", "Ru", "Ru", "Ru", "Ru", "Ru", "Ru", "Ru", "Ru", "Al", "Al", "Al", "Al", "Al", "Al", "Al", "Al", "Al", "Al", "Al", "Al"], "cartesian_positions_angstrom": [[-6.215, 6.23, -16.248], [-2.28, 4.861, -16.249], [-3.602, 7.626, -16.249], [0.337, 6.256, -16.24], [-8.822, 11.799, -16.213], [-0.982, 9.015, -16.239], [-7.534, 9.009, -16.213], [-4.913, 10.396, -16.222], [-0.973, 2.097, -16.217], [1.65, 3.486, -16.205], [-7.508, 15.949, -16.174], [-6.22, 13.184, -16.153], [-5.566, 8.306, -14.842], [-1.647, 6.941, -14.848], [-4.226, 5.546, -14.847], [-0.315, 4.191, -14.826], [0.982, 8.345, -14.825], [-6.864, 11.091, -14.81], [-10.777, 12.503, -14.805], [-2.959, 9.68, -14.826], [-4.276, 12.45, -14.808], [2.315, 5.581, -14.791], [-9.491, 9.712, -14.754], [-8.15, 13.891, -14.724], [-6.203, 6.196, -13.273], [-8.812, 11.811, -13.226], [0.336, 6.297, -13.237], [-7.533, 8.941, -13.188], [-2.257, 4.848, -13.192], [-1.0, 8.998, -13.18], [-0.924, 2.148, -13.158], [-3.636, 7.644, -13.177], [1.635, 3.565, -13.153], [-4.974, 10.352, -13.146], [-7.482, 15.981, -13.006], [-6.226, 13.152, -12.818], [-4.15, 12.397, -12.084], [-1.655, 6.982, -12.073], [-6.953, 10.972, -12.034], [0.962, 8.299, -12.012], [2.316, 5.686, -11.994], [-10.734, 12.538, -11.996], [-5.613, 8.194, -11.97], [-4.22, 5.471, -11.914], [-2.977, 9.719, -11.802], [-0.304, 4.278, -11.785], [-8.3, 13.919, -11.689], [-9.393, 9.786, -11.692], [-5.858, 12.414, -10.057], [1.612, 6.993, -9.998], [-3.676, 11.124, -9.866], [-8.105, 10.908, -9.87], [-9.587, 12.784, -9.846], [-1.965, 6.853, -9.683], [-5.822, 7.222, -9.672], [-0.139, 5.376, -9.636], [-4.008, 5.712, -9.572], [-5.995, 13.89, -7.969], [-1.929, 2.648, -7.898], [-7.825, 15.496, -8.155], [-1.955, 8.346, -7.833], [-3.886, 9.793, -7.825], [-7.926, 9.702, -7.808], [-3.882, 4.1, -7.819], [-9.665, 13.96, -7.777], [-5.893, 8.481, -7.721], [0.027, 4.033, -7.732], [-7.868, 11.115, -5.871], [-3.908, 5.534, -5.885], [-3.921, 11.148, -5.865], [-11.73, 11.013, -5.961], [-0.01, 5.53, -5.865], [-5.905, 12.51, -5.947], [-1.959, 6.932, -5.881], [-5.857, 6.95, -5.869], [-9.816, 12.482, -5.88], [1.986, 6.87, -5.884], [-5.881, 13.861, -3.921], [-1.96, 8.317, -3.921], [-5.881, 8.317, -3.921], [-9.802, 13.861, -3.921], [-1.96, 2.772, -3.921], [-7.841, 9.703, -3.921], [-3.921, 4.158, -3.921], [-3.921, 9.703, -3.921], [-7.841, 15.248, -3.921], [0.0, 4.158, -3.921], [-7.841, 11.089, -1.96], [-3.921, 5.545, -1.96], [-3.921, 11.089, -1.96], [0.0, 0.0, -1.96], [0.0, 5.545, -1.96], [-5.881, 12.475, -1.96], [-1.96, 6.931, -1.96], [-5.881, 6.931, -1.96], [-9.802, 12.475, -1.96], [1.96, 6.931, -1.96], [-5.881, 13.861, 0.0], [-1.96, 8.317, 0.0], [-5.881, 8.317, 0.0], [-9.802, 13.861, 0.0], [-1.96, 2.772, 0.0], [-7.841, 9.703, 0.0], [-3.921, 4.158, 0.0], [-3.921, 9.703, 0.0], [-7.841, 15.248, 0.0], [0.0, 4.158, 0.0], [-7.841, 11.089, 1.96], [-3.921, 5.545, 1.96], [-3.921, 11.089, 1.96], [-11.762, 11.089, 1.96], [0.0, 5.545, 1.96], [-5.881, 12.475, 1.96], [-1.96, 6.931, 1.96], [-5.881, 6.931, 1.96], [-9.802, 12.475, 1.96], [1.96, 6.931, 1.96], [-5.881, 13.861, 3.921], [-1.96, 8.317, 3.921], [-5.881, 8.317, 3.921], [1.96, 2.772, 3.921], [-1.96, 2.772, 3.921], [-7.841, 9.703, 3.921], [-3.921, 4.158, 3.921], [-3.921, 9.703, 3.921], [-7.841, 15.248, 3.921], [0.0, 4.158, 3.921], [-7.885, 11.078, 5.888], [-3.907, 5.529, 5.882], [-3.918, 11.144, 5.892], [-11.737, 11.074, 5.906], [-0.019, 5.526, 5.861], [-5.926, 12.478, 5.94], [-1.969, 6.94, 5.893], [-5.851, 6.951, 5.872], [-9.788, 12.514, 5.897], [1.962, 6.877, 5.871], [0.015, 4.005, 7.702], [-5.864, 8.448, 7.746], [-3.877, 4.074, 7.799], [-7.903, 9.645, 7.827], [-1.972, 8.359, 7.853], [-3.908, 9.832, 7.897], [-1.937, 2.625, 7.888], [-5.985, 13.854, 7.952], [-9.76, 13.819, 7.941], [-7.778, 15.464, 8.034], [-10.409, 11.989, 9.478], [-3.907, 5.65, 9.564], [-0.096, 5.329, 9.613], [-5.692, 7.159, 9.668], [-1.894, 6.82, 9.667], [-8.276, 10.858, 9.834], [-3.499, 11.068, 9.98], [1.662, 6.925, 9.973], [-6.679, 12.779, 10.116], [-8.214, 13.86, 11.684], [-0.263, 4.19, 11.738], [-9.337, 9.665, 11.729], [-2.86, 9.58, 11.791], [-4.147, 5.365, 11.897], [-10.716, 12.407, 11.907], [-5.529, 8.083, 11.948], [-4.15, 12.227, 11.962], [2.38, 5.609, 11.972], [-6.874, 10.864, 11.989], [1.036, 8.197, 12.001], [-1.586, 6.884, 12.057], [-6.144, 13.01, 12.885], [-7.425, 15.883, 13.019], [1.697, 3.442, 13.033], [-4.906, 10.219, 13.108], [-7.472, 8.812, 13.112], [-0.86, 2.048, 13.15], [-3.562, 7.528, 13.168], [-8.759, 11.72, 13.15], [-0.917, 8.892, 13.175], [-2.187, 4.747, 13.178], [-6.153, 6.092, 13.223], [0.404, 6.186, 13.212], [-8.099, 13.782, 14.697], [-9.423, 9.602, 14.722], [-4.216, 12.342, 14.756], [-6.805, 10.981, 14.754], [2.375, 5.465, 14.759], [-10.712, 12.394, 14.766], [-2.895, 9.575, 14.794], [-0.245, 4.083, 14.792], [-5.51, 8.189, 14.802], [-4.17, 5.441, 14.817], [1.052, 8.236, 14.808], [-1.58, 6.833, 14.828], [-6.157, 13.071, 16.124], [-7.445, 15.84, 16.146], [1.711, 3.376, 16.156], [-7.472, 8.9, 16.169], [-4.855, 10.286, 16.18], [-8.758, 11.688, 16.166], [-0.907, 1.987, 16.193], [-0.92, 8.909, 16.214], [-6.159, 6.123, 16.213], [-3.542, 7.518, 16.221], [0.403, 6.146, 16.214], [-2.216, 4.754, 16.223], [-2.886, 9.599, 17.696], [-5.504, 8.214, 17.688], [-4.198, 12.373, 17.668], [-6.805, 10.988, 17.661], [-9.416, 9.603, 17.656], [-8.103, 13.762, 17.653], [-10.715, 12.377, 17.666], [2.359, 5.445, 17.674], [-0.256, 4.06, 17.688], [1.045, 8.222, 17.7], [-1.571, 6.832, 17.706], [-4.188, 5.441, 17.705], [-4.842, 10.298, 19.153], [-7.455, 8.909, 19.141], [-6.146, 13.068, 19.125], [-8.76, 11.68, 19.134], [-7.452, 15.837, 19.133], [1.696, 3.363, 19.137], [-0.918, 1.978, 19.157], [0.388, 6.136, 19.167], [-2.226, 4.752, 19.187], [-0.921, 8.911, 19.175], [-3.535, 7.523, 19.18], [-6.148, 6.138, 19.168], [-2.88, 9.608, 20.641], [-5.486, 8.222, 20.636], [-4.178, 12.378, 20.622], [-6.798, 10.993, 20.613], [-9.411, 9.603, 20.606], [-8.106, 13.754, 20.604], [-10.722, 12.368, 20.612], [2.34, 5.438, 20.619], [-0.273, 4.055, 20.636], [1.038, 8.216, 20.641], [-1.577, 6.833, 20.65], [-4.183, 5.448, 20.652]]}, "structure_relaxed_in_r2scan": {"lattice_angstrom": [[3.921, 5.545, 0.0], [-11.762, 11.089, 0.0], [-3.863, 8.194, 38.376]], "species": ["Ru", "Ru", "Ru", "Ru", "Ru", "Ru", "Ru", "Ru", "Ru", "Ru", "Ru", "Ru", "Al", "Al", "Al", "Al", "Al", "Al", "Al", "Al", "Al", "Al", "Al", "Al", "Ru", "Ru", "Ru", "Ru", "Ru", "Ru", "Ru", "Ru", "Ru", "Ru", "Ru", "Ru", "Si", "Si", "Si", "Si", "Si", "Si", "Si", "Ge", "Ge", "Ge", "Ge", "Ge", "Ge", "Ge", "Si", "Si", "Ge", "Ge", "Ge", "Si", "Si", "Si", "Si", "Ge", "Si", "Ge", "Ge", "Ge", "Si", "Si", "Ge", "Si", "Si", "Si", "Si", "Si", "Ge", "Ge", "Ge", "Ge", "Ge", "Si", "Si", "Si", "Si", "Si", "Ge", "Ge", "Ge", "Ge", "Ge", "Si", "Si", "Si", "Si", "Si", "Ge", "Ge", "Ge", "Ge", "Ge", "Si", "Si", "Si", "Si", "Si", "Ge", "Ge", "Ge", "Ge", "Ge", "Si", "Si", "Si", "Si", "Si", "Ge", "Ge", "Ge", "Ge", "Ge", "Si", "Si", "Si", "Si", "Si", "Ge", "Ge", "Ge", "Ge", "Ge", "Si", "Si", "Si", "Si", "Si", "Ge", "Ge", "Ge", "Ge", "Ge", "Ge", "Si", "Ge", "Ge", "Si", "Ge", "Si", "Si", "Si", "Ge", "Ge", "Si", "Si", "Ge", "Ge", "Si", "Si", "Ge", "Ge", "Ge", "Ge", "Ge", "Ge", "Ge", "Si", "Si", "Si", "Si", "Si", "Si", "Si", "Ru", "Ru", "Ru", "Ru", "Ru", "Ru", "Ru", "Ru", "Ru", "Ru", "Ru", "Ru", "Al", "Al", "Al", "Al", "Al", "Al", "Al", "Al", "Al", "Al", "Al", "Al", "Ru", "Ru", "Ru", "Ru", "Ru", "Ru", "Ru", "Ru", "Ru", "Ru", "Ru", "Ru", "Al", "Al", "Al", "Al", "Al", "Al", "Al", "Al", "Al", "Al", "Al", "Al", "Ru", "Ru", "Ru", "Ru", "Ru", "Ru", "Ru", "Ru", "Ru", "Ru", "Ru", "Ru", "Al", "Al", "Al", "Al", "Al", "Al", "Al", "Al", "Al", "Al", "Al", "Al"], "cartesian_positions_angstrom": [[-6.194, 6.242, -16.279], [-2.259, 4.881, -16.28], [-3.582, 7.641, -16.279], [0.354, 6.284, -16.276], [-8.802, 11.818, -16.229], [-0.964, 9.028, -16.268], [-7.513, 9.027, -16.236], [-4.894, 10.409, -16.257], [-0.96, 2.112, -16.256], [1.666, 3.506, -16.237], [-7.494, 15.968, -16.206], [-6.2, 13.208, -16.176], [-5.546, 8.307, -14.856], [-1.635, 6.954, -14.85], [-4.201, 5.56, -14.863], [-0.296, 4.215, -14.849], [0.997, 8.37, -14.834], [-6.838, 11.107, -14.83], [-10.764, 12.529, -14.819], [-2.94, 9.69, -14.846], [-4.25, 12.457, -14.84], [2.332, 5.604, -14.804], [-9.474, 9.739, -14.774], [-8.137, 13.916, -14.744], [-6.181, 6.194, -13.293], [-8.785, 11.839, -13.256], [0.352, 6.311, -13.267], [-7.518, 8.945, -13.213], [-2.235, 4.86, -13.21], [-0.989, 9.018, -13.197], [-0.907, 2.197, -13.207], [-3.63, 7.657, -13.187], [1.655, 3.604, -13.181], [-4.959, 10.338, -13.192], [-7.453, 16.01, -13.021], [-6.204, 13.178, -12.812], [-4.129, 12.376, -12.149], [-1.637, 6.996, -12.059], [-6.937, 10.974, -12.074], [0.981, 8.291, -12.004], [2.34, 5.748, -11.997], [-10.722, 12.582, -12.003], [-5.6, 8.207, -11.961], [-4.192, 5.476, -11.91], [-2.968, 9.711, -11.795], [-0.288, 4.303, -11.782], [-8.305, 13.957, -11.698], [-9.378, 9.825, -11.703], [-5.899, 12.438, -10.099], [1.586, 6.971, -9.977], [-3.664, 11.085, -9.861], [-8.204, 10.867, -9.844], [-9.593, 12.816, -9.835], [-1.955, 6.849, -9.676], [-5.845, 7.247, -9.692], [-0.148, 5.347, -9.593], [-4.016, 5.734, -9.574], [-6.033, 13.888, -7.903], [-1.959, 2.631, -7.868], [-7.851, 15.511, -8.162], [-1.961, 8.349, -7.836], [-3.902, 9.796, -7.806], [-7.946, 9.683, -7.78], [-3.897, 4.107, -7.83], [-9.669, 13.955, -7.738], [-5.908, 8.473, -7.718], [0.005, 3.994, -7.707], [-7.885, 11.109, -5.852], [-3.913, 5.533, -5.89], [-3.921, 11.147, -5.851], [-11.736, 11.009, -5.946], [-0.023, 5.52, -5.866], [-5.914, 12.485, -5.928], [-1.967, 6.938, -5.887], [-5.86, 6.951, -5.869], [-9.829, 12.471, -5.86], [1.969, 6.859, -5.867], [-5.881, 13.861, -3.921], [-1.96, 8.317, -3.921], [-5.881, 8.317, -3.921], [-9.802, 13.861, -3.921], [-1.96, 2.772, -3.921], [-7.841, 9.703, -3.921], [-3.921, 4.158, -3.921], [-3.921, 9.703, -3.921], [-7.841, 15.248, -3.921], [0.0, 4.158, -3.921], [-7.841, 11.089, -1.96], [-3.921, 5.545, -1.96], [-3.921, 11.089, -1.96], [0.0, 0.0, -1.96], [0.0, 5.545, -1.96], [-5.881, 12.475, -1.96], [-1.96, 6.931, -1.96], [-5.881, 6.931, -1.96], [-9.802, 12.475, -1.96], [1.96, 6.931, -1.96], [-5.881, 13.861, 0.0], [-1.96, 8.317, 0.0], [-5.881, 8.317, 0.0], [-9.802, 13.861, 0.0], [-1.96, 2.772, 0.0], [-7.841, 9.703, 0.0], [-3.921, 4.158, 0.0], [-3.921, 9.703, 0.0], [-7.841, 15.248, 0.0], [0.0, 4.158, 0.0], [-7.841, 11.089, 1.96], [-3.921, 5.545, 1.96], [-3.921, 11.089, 1.96], [-11.762, 11.089, 1.96], [0.0, 5.545, 1.96], [-5.881, 12.475, 1.96], [-1.96, 6.931, 1.96], [-5.881, 6.931, 1.96], [-9.802, 12.475, 1.96], [1.96, 6.931, 1.96], [-5.881, 13.861, 3.921], [-1.96, 8.317, 3.921], [-5.881, 8.317, 3.921], [1.96, 2.772, 3.921], [-1.96, 2.772, 3.921], [-7.841, 9.703, 3.921], [-3.921, 4.158, 3.921], [-3.921, 9.703, 3.921], [-7.841, 15.248, 3.921], [0.0, 4.158, 3.921], [-7.898, 11.058, 5.876], [-3.913, 5.534, 5.884], [-3.91, 11.146, 5.875], [-11.749, 11.067, 5.898], [-0.036, 5.534, 5.848], [-5.938, 12.453, 5.915], [-1.979, 6.954, 5.897], [-5.853, 6.965, 5.876], [-9.794, 12.495, 5.874], [1.947, 6.875, 5.86], [-0.024, 4.003, 7.666], [-5.862, 8.47, 7.742], [-3.896, 4.091, 7.809], [-7.924, 9.632, 7.812], [-1.973, 8.363, 7.853], [-3.902, 9.852, 7.876], [-1.97, 2.626, 7.859], [-5.976, 13.795, 7.933], [-9.82, 13.817, 7.906], [-7.787, 15.413, 8.019], [-10.528, 12.013, 9.454], [-3.908, 5.678, 9.566], [-0.098, 5.316, 9.573], [-5.695, 7.198, 9.666], [-1.885, 6.824, 9.662], [-8.434, 10.868, 9.766], [-3.477, 11.076, 9.962], [1.657, 6.923, 9.966], [-6.728, 12.686, 10.125], [-8.191, 13.854, 11.733], [-0.255, 4.212, 11.73], [-9.284, 9.678, 11.715], [-2.868, 9.591, 11.812], [-4.131, 5.365, 11.896], [-10.715, 12.41, 11.904], [-5.51, 8.081, 11.939], [-4.132, 12.192, 11.985], [2.398, 5.638, 11.98], [-6.828, 10.873, 12.111], [1.052, 8.19, 11.999], [-1.572, 6.904, 12.044], [-6.122, 13.032, 12.926], [-7.396, 15.881, 13.021], [1.699, 3.459, 13.043], [-4.873, 10.194, 13.192], [-7.446, 8.806, 13.135], [-0.846, 2.078, 13.183], [-3.553, 7.532, 13.187], [-8.751, 11.74, 13.189], [-0.901, 8.904, 13.2], [-2.167, 4.754, 13.186], [-6.131, 6.091, 13.251], [0.414, 6.193, 13.235], [-8.088, 13.789, 14.716], [-9.403, 9.615, 14.743], [-4.196, 12.345, 14.778], [-6.79, 10.989, 14.798], [2.386, 5.466, 14.764], [-10.703, 12.398, 14.781], [-2.871, 9.575, 14.825], [-0.232, 4.093, 14.81], [-5.49, 8.178, 14.825], [-4.151, 5.446, 14.835], [1.067, 8.246, 14.816], [-1.568, 6.833, 14.834], [-6.138, 13.083, 16.144], [-7.436, 15.846, 16.17], [1.722, 3.379, 16.186], [-7.449, 8.907, 16.198], [-4.833, 10.292, 16.225], [-8.747, 11.695, 16.193], [-0.897, 1.985, 16.222], [-0.901, 8.908, 16.246], [-6.145, 6.122, 16.25], [-3.523, 7.518, 16.254], [0.416, 6.155, 16.244], [-2.199, 4.759, 16.251], [-2.868, 9.592, 17.717], [-5.486, 8.213, 17.705], [-4.184, 12.383, 17.686], [-6.788, 11.006, 17.677], [-9.404, 9.608, 17.666], [-8.087, 13.763, 17.664], [-10.706, 12.378, 17.68], [2.368, 5.445, 17.689], [-0.241, 4.064, 17.705], [1.061, 8.232, 17.718], [-1.556, 6.836, 17.724], [-4.17, 5.44, 17.721], [-4.827, 10.3, 19.17], [-7.438, 8.921, 19.153], [-6.13, 13.077, 19.141], [-8.747, 11.684, 19.147], [-7.442, 15.836, 19.146], [1.711, 3.361, 19.155], [-0.906, 1.98, 19.172], [0.405, 6.144, 19.188], [-2.209, 4.76, 19.204], [-0.906, 8.912, 19.197], [-3.522, 7.522, 19.198], [-6.132, 6.137, 19.185], [-2.864, 9.607, 20.664], [-5.477, 8.222, 20.652], [-4.162, 12.387, 20.637], [-6.784, 11.006, 20.628], [-9.399, 9.608, 20.621], [-8.091, 13.754, 20.622], [-10.708, 12.366, 20.628], [2.355, 5.436, 20.637], [-0.26, 4.058, 20.654], [1.054, 8.229, 20.663], [-1.563, 6.839, 20.674], [-4.169, 5.445, 20.675]]}}, {"contact_face": "(100)", "contact_strains_percent": [3.9, -2.0], "area_angstrom2": 108.7, "formula": "Al48Ge75Ru62Si75", "electron_barrier_eV": 0.82, "hole_barrier_eV": 0.22, "interface_energy_J_per_m2": 0.38, "rough_electron_barriers_at_the_semiconductors_upper_and_lower_faces_from_the_field_in_its_middle_eV": [0.9, 0.74], "k_mesh": [4, 2, 1], "largest_force_eV_per_angstrom": 0.082, "relaxation_settled": true, "thickest_mixed_layer_angstrom": 1.8, "contact_atoms": 110, "contact_atoms_over_3.6_angstrom_from_the_semiconductors": 60, "structure_from_the_learned_potential": {"lattice_angstrom": [[-7.841, 5.545, 0.0], [-3.921, -11.089, 0.0], [4.752, 1.352, 41.996]], "species": ["Ru", "Ru", "Ru", "Ru", "Ru", "Ru", "Ru", "Ru", "Ru", "Ru", "Ru", "Ru", "Al", "Al", "Al", "Al", "Al", "Al", "Al", "Al", "Al", "Al", "Al", "Al", "Ru", "Ru", "Ru", "Ru", "Ru", "Ru", "Ru", "Ru", "Ru", "Ru", "Ru", "Ru", "Si", "Si", "Si", "Si", "Si", "Si", "Si", "Ge", "Ge", "Ge", "Ge", "Ge", "Ru", "Si", "Ge", "Ge", "Ge", "Ge", "Si", "Si", "Ge", "Ge", "Si", "Si", "Ge", "Ge", "Si", "Si", "Ge", "Si", "Ge", "Si", "Si", "Si", "Ge", "Ge", "Ge", "Ge", "Si", "Si", "Ge", "Si", "Si", "Si", "Si", "Si", "Ge", "Ge", "Ge", "Ge", "Ge", "Si", "Si", "Si", "Si", "Si", "Ge", "Ge", "Ge", "Ge", "Ge", "Si", "Si", "Si", "Si", "Si", "Ge", "Ge", "Ge", "Ge", "Ge", "Si", "Si", "Si", "Si", "Si", "Ge", "Ge", "Ge", "Ge", "Ge", "Si", "Si", "Si", "Si", "Si", "Ge", "Ge", "Ge", "Ge", "Ge", "Si", "Si", "Si", "Si", "Si", "Ge", "Ge", "Ge", "Ge", "Ge", "Si", "Si", "Si", "Si", "Si", "Ge", "Ge", "Ge", "Ge", "Ge", "Si", "Ge", "Ge", "Si", "Ge", "Si", "Si", "Si", "Ge", "Ge", "Si", "Ge", "Ge", "Si", "Ge", "Ge", "Si", "Ge", "Si", "Si", "Si", "Ge", "Ge", "Si", "Ge", "Ge", "Ge", "Si", "Ru", "Ge", "Ge", "Ge", "Ge", "Ge", "Si", "Si", "Si", "Si", "Si", "Si", "Si", "Ru", "Ru", "Ru", "Ru", "Ru", "Ru", "Ru", "Ru", "Ru", "Ru", "Ru", "Ru", "Al", "Al", "Al", "Al", "Al", "Al", "Al", "Al", "Al", "Al", "Al", "Al", "Ru", "Ru", "Ru", "Ru", "Ru", "Ru", "Ru", "Ru", "Ru", "Ru", "Ru", "Ru", "Al", "Al", "Al", "Al", "Al", "Al", "Al", "Al", "Al", "Al", "Al", "Al", "Ru", "Ru", "Ru", "Ru", "Ru", "Ru", "Ru", "Ru", "Ru", "Ru", "Ru", "Ru", "Al", "Al", "Al", "Al", "Al", "Al", "Al", "Al", "Al", "Al", "Al", "Al"], "cartesian_positions_angstrom": [[-9.203, -6.496, -18.06], [-6.254, -7.423, -18.057], [-3.326, -8.342, -18.055], [-7.239, -0.957, -18.051], [-8.217, -3.73, -18.051], [-6.258, 1.822, -18.041], [-2.333, -5.57, -18.034], [-4.292, -1.882, -18.03], [-0.394, -0.027, -18.03], [-5.267, -4.652, -18.032], [-1.36, -2.803, -18.016], [-3.321, 0.89, -18.016], [-10.202, -4.635, -16.66], [-9.215, -1.892, -16.646], [-4.292, 2.743, -16.639], [-7.216, -5.575, -16.645], [-7.259, 3.674, -16.636], [-5.278, -0.033, -16.633], [-6.247, -2.813, -16.638], [-5.298, -9.27, -16.624], [-4.273, -6.492, -16.628], [-8.206, 0.897, -16.619], [-3.31, -3.73, -16.602], [-2.348, -0.96, -16.59], [-9.25, -6.472, -15.086], [-7.258, -0.989, -15.053], [-6.25, -7.409, -15.048], [-8.233, -3.758, -15.035], [-3.325, -8.345, -15.009], [-6.25, 1.859, -14.986], [-4.279, -1.894, -14.967], [-0.445, -0.023, -14.959], [-2.27, -5.587, -14.953], [-5.212, -4.659, -14.944], [-1.315, -2.827, -14.911], [-3.391, 0.906, -14.876], [-5.401, -0.037, -13.898], [-4.33, 2.872, -13.873], [-4.22, -6.479, -13.844], [-2.332, -0.966, -13.835], [-7.2, 3.727, -13.817], [-9.187, -1.944, -13.803], [-3.256, -3.754, -13.777], [-6.359, -2.835, -13.732], [-5.328, -9.244, -13.648], [-10.198, -4.645, -13.678], [-7.245, -5.632, -13.659], [-8.064, 0.811, -13.548], [-4.037, -0.956, -12.132], [-2.296, -2.671, -11.809], [-7.867, -7.468, -11.511], [-3.94, -6.873, -11.5], [-5.626, -2.574, -11.47], [-7.73, 3.682, -11.453], [-5.677, -8.451, -11.439], [-9.512, -2.136, -11.412], [-6.343, 0.22, -11.402], [-5.854, 2.383, -10.35], [-8.293, -0.503, -10.136], [-3.647, -0.243, -10.012], [-9.729, -4.102, -9.934], [-2.002, -4.158, -9.862], [-7.862, -5.608, -9.904], [-11.64, -5.591, -9.859], [-5.952, -4.182, -9.692], [-3.972, -5.458, -9.648], [-1.85, 1.247, -9.593], [-5.862, 2.803, -7.939], [-1.905, -2.764, -7.897], [-9.797, -2.843, -7.851], [-7.893, -1.389, -7.897], [-3.928, -1.395, -7.909], [-7.829, -6.902, -7.846], [-7.785, 4.198, -7.83], [-5.878, -8.323, -7.764], [-5.924, -2.747, -7.8], [-3.904, -6.963, -7.784], [-3.925, -0.025, -5.92], [-7.836, -5.544, -5.876], [-0.001, -0.0, -5.865], [-3.902, -5.535, -5.865], [-7.848, 0.001, -5.927], [-5.877, -4.159, -5.862], [-5.873, 1.386, -5.95], [-1.946, -4.134, -5.903], [-1.97, 1.366, -5.84], [-9.801, -4.175, -5.865], [-5.881, -8.317, -3.921], [-5.881, -2.772, -3.921], [-9.802, -2.772, -3.921], [-1.96, -2.772, -3.921], [-5.881, 2.772, -3.921], [-3.921, -1.386, -3.921], [-7.841, -6.931, -3.921], [-7.841, 4.158, -3.921], [-3.921, -6.931, -3.921], [-7.841, -1.386, -3.921], [-3.921, -5.545, -1.96], [-3.921, 0.0, -1.96], [-7.841, 0.0, -1.96], [-11.762, -5.545, -1.96], [-7.841, -5.545, -1.96], [-1.96, 1.386, -1.96], [-5.881, -4.158, -1.96], [-9.802, -4.158, -1.96], [-1.96, -4.158, -1.96], [-5.881, 1.386, -1.96], [-1.96, -2.772, 0.0], [-5.881, -8.317, 0.0], [-5.881, 2.772, 0.0], [-9.802, -2.772, 0.0], [-5.881, -2.772, 0.0], [-3.921, -6.931, 0.0], [-3.921, -1.386, 0.0], [-7.841, -1.386, 0.0], [-7.841, 4.158, 0.0], [-7.841, -6.931, 0.0], [-11.762, -5.545, 1.96], [-3.921, -5.545, 1.96], [-7.841, -5.545, 1.96], [-7.841, 0.0, 1.96], [-3.921, 0.0, 1.96], [-1.96, -4.158, 1.96], [-1.96, 1.386, 1.96], [-5.881, 1.386, 1.96], [-9.802, -4.158, 1.96], [-5.881, -4.158, 1.96], [-9.802, -2.772, 3.921], [-1.96, -2.772, 3.921], [-5.881, -2.772, 3.921], [-5.881, 2.772, 3.921], [-5.881, -8.317, 3.921], [-7.841, 4.158, 3.921], [-3.921, -6.931, 3.921], [-7.841, -6.931, 3.921], [-7.841, -1.386, 3.921], [-3.921, -1.386, 3.921], [-7.834, -0.001, 5.878], [-0.009, -0.008, 5.961], [-3.916, -0.001, 5.869], [-7.86, -5.574, 5.934], [-3.911, -5.53, 5.854], [-9.799, -4.168, 5.908], [-1.952, -4.16, 5.869], [-5.896, -4.17, 5.867], [-5.878, 1.379, 5.859], [-1.958, 1.399, 5.881], [-5.871, -8.215, 7.78], [-3.841, -6.92, 7.788], [-3.925, -1.395, 7.819], [-5.934, 2.742, 7.821], [-7.836, -1.364, 7.844], [-1.963, -2.802, 7.845], [-5.893, -2.806, 7.836], [-9.755, -2.793, 7.882], [-7.909, -6.912, 7.954], [-7.87, 4.135, 7.957], [-3.929, 0.171, 9.654], [-5.898, -9.535, 9.738], [-5.858, -4.367, 9.677], [-3.804, -5.56, 9.759], [-5.974, 1.376, 9.791], [-1.912, -4.101, 9.882], [-7.896, -0.091, 9.911], [-9.441, -3.802, 10.07], [-7.876, -5.689, 10.11], [-7.948, 4.515, 10.406], [-3.832, -9.836, 11.04], [-6.198, -7.695, 11.29], [-6.142, 3.251, 11.371], [-5.832, -2.788, 11.39], [-8.124, -2.044, 11.385], [-3.81, -7.215, 11.463], [-4.065, -1.22, 11.502], [-1.874, -2.22, 11.502], [-8.033, -6.753, 12.314], [-4.402, -9.822, 13.496], [-2.483, -4.173, 13.616], [-9.367, -5.149, 13.609], [-7.341, 0.418, 13.654], [-5.478, -3.332, 13.665], [-3.516, 2.375, 13.777], [-4.397, -0.542, 13.794], [-6.36, 3.174, 13.801], [-8.393, -2.307, 13.811], [-3.451, -6.993, 13.823], [-1.5, -1.539, 13.812], [-6.418, -6.08, 13.898], [-2.47, 0.422, 14.833], [-10.318, -3.306, 14.913], [-4.475, -5.164, 14.952], [-7.414, 4.988, 14.94], [-5.374, 1.319, 14.961], [-9.377, -0.505, 14.981], [-5.399, -7.954, 14.97], [-6.397, -1.436, 14.978], [-7.421, -4.198, 14.999], [-8.328, 2.234, 15.035], [-3.47, -2.376, 15.025], [-8.39, -6.994, 15.092], [-4.435, -9.776, 16.59], [-1.508, -1.439, 16.594], [-3.457, -6.999, 16.602], [-8.376, -2.365, 16.609], [-3.456, 2.239, 16.605], [-4.425, -0.521, 16.608], [-5.442, -3.295, 16.611], [-7.368, 0.391, 16.614], [-2.483, -4.216, 16.617], [-9.368, -5.139, 16.619], [-6.395, -6.074, 16.624], [-6.405, 3.175, 16.625], [-2.479, 0.401, 18.002], [-4.443, -5.145, 18.014], [-10.33, -3.294, 18.018], [-5.419, -7.922, 18.018], [-5.416, 1.324, 18.022], [-9.345, -0.523, 18.023], [-7.394, 5.021, 18.025], [-6.404, -1.447, 18.026], [-7.392, -4.22, 18.026], [-8.362, 2.249, 18.03], [-3.466, -2.371, 18.033], [-8.365, -6.992, 18.048], [-5.428, -3.3, 19.514], [-2.484, -4.221, 19.515], [-7.383, 0.402, 19.514], [-6.402, -6.07, 19.516], [-3.465, -6.993, 19.513], [-8.368, -2.374, 19.514], [-3.459, 2.248, 19.517], [-4.444, -9.765, 19.515], [-9.351, -5.144, 19.52], [-4.442, -0.522, 19.515], [-1.506, -1.449, 19.514], [-6.405, 3.172, 19.52], [-4.446, -5.146, 20.985], [-9.346, -0.525, 20.984], [-6.407, -1.449, 20.985], [-5.425, -7.917, 20.989], [-10.328, -3.298, 20.994], [-7.389, -4.223, 20.99], [-2.484, 0.399, 20.982], [-7.387, 5.019, 20.993], [-8.367, -6.993, 21.005], [-3.467, -2.374, 20.989], [-8.366, 2.249, 20.992], [-5.423, 1.325, 20.99], [-5.433, -3.298, 22.457], [-2.481, -4.222, 22.458], [-7.383, 0.403, 22.457], [-6.412, -6.068, 22.466], [-3.462, -6.998, 22.462], [-8.373, -2.378, 22.459], [-3.464, 2.249, 22.467], [-4.444, -9.769, 22.466], [-9.35, -5.147, 22.473], [-4.447, -0.524, 22.458], [-1.5, -1.45, 22.463], [-6.403, 3.172, 22.469]]}, "structure_relaxed_in_r2scan": {"lattice_angstrom": [[-7.841, 5.545, 0.0], [-3.921, -11.089, 0.0], [4.731, 1.313, 42.012]], "species": ["Ru", "Ru", "Ru", "Ru", "Ru", "Ru", "Ru", "Ru", "Ru", "Ru", "Ru", "Ru", "Al", "Al", "Al", "Al", "Al", "Al", "Al", "Al", "Al", "Al", "Al", "Al", "Ru", "Ru", "Ru", "Ru", "Ru", "Ru", "Ru", "Ru", "Ru", "Ru", "Ru", "Ru", "Si", "Si", "Si", "Si", "Si", "Si", "Si", "Ge", "Ge", "Ge", "Ge", "Ge", "Ru", "Si", "Ge", "Ge", "Ge", "Ge", "Si", "Si", "Ge", "Ge", "Si", "Si", "Ge", "Ge", "Si", "Si", "Ge", "Si", "Ge", "Si", "Si", "Si", "Ge", "Ge", "Ge", "Ge", "Si", "Si", "Ge", "Si", "Si", "Si", "Si", "Si", "Ge", "Ge", "Ge", "Ge", "Ge", "Si", "Si", "Si", "Si", "Si", "Ge", "Ge", "Ge", "Ge", "Ge", "Si", "Si", "Si", "Si", "Si", "Ge", "Ge", "Ge", "Ge", "Ge", "Si", "Si", "Si", "Si", "Si", "Ge", "Ge", "Ge", "Ge", "Ge", "Si", "Si", "Si", "Si", "Si", "Ge", "Ge", "Ge", "Ge", "Ge", "Si", "Si", "Si", "Si", "Si", "Ge", "Ge", "Ge", "Ge", "Ge", "Si", "Si", "Si", "Si", "Si", "Ge", "Ge", "Ge", "Ge", "Ge", "Si", "Ge", "Ge", "Si", "Ge", "Si", "Si", "Si", "Ge", "Ge", "Si", "Ge", "Ge", "Si", "Ge", "Ge", "Si", "Ge", "Si", "Si", "Si", "Ge", "Ge", "Si", "Ge", "Ge", "Ge", "Si", "Ru", "Ge", "Ge", "Ge", "Ge", "Ge", "Si", "Si", "Si", "Si", "Si", "Si", "Si", "Ru", "Ru", "Ru", "Ru", "Ru", "Ru", "Ru", "Ru", "Ru", "Ru", "Ru", "Ru", "Al", "Al", "Al", "Al", "Al", "Al", "Al", "Al", "Al", "Al", "Al", "Al", "Ru", "Ru", "Ru", "Ru", "Ru", "Ru", "Ru", "Ru", "Ru", "Ru", "Ru", "Ru", "Al", "Al", "Al", "Al", "Al", "Al", "Al", "Al", "Al", "Al", "Al", "Al", "Ru", "Ru", "Ru", "Ru", "Ru", "Ru", "Ru", "Ru", "Ru", "Ru", "Ru", "Ru", "Al", "Al", "Al", "Al", "Al", "Al", "Al", "Al", "Al", "Al", "Al", "Al"], "cartesian_positions_angstrom": [[-9.179, -6.471, -18.078], [-6.23, -7.396, -18.072], [-3.304, -8.32, -18.075], [-7.218, -0.936, -18.077], [-8.195, -3.708, -18.07], [-6.235, 1.851, -18.072], [-2.317, -5.549, -18.059], [-4.271, -1.858, -18.046], [-0.371, 0.001, -18.064], [-5.243, -4.631, -18.054], [-1.341, -2.779, -18.056], [-3.296, 0.916, -18.04], [-10.182, -4.612, -16.654], [-9.198, -1.874, -16.642], [-4.271, 2.774, -16.639], [-7.195, -5.551, -16.646], [-7.235, 3.716, -16.652], [-5.258, -0.002, -16.646], [-6.232, -2.792, -16.648], [-5.272, -9.245, -16.634], [-4.246, -6.472, -16.621], [-8.19, 0.917, -16.641], [-3.277, -3.707, -16.613], [-2.322, -0.933, -16.61], [-9.232, -6.44, -15.08], [-7.238, -0.964, -15.077], [-6.216, -7.387, -15.055], [-8.197, -3.734, -15.027], [-3.302, -8.328, -15.016], [-6.247, 1.897, -15.029], [-4.272, -1.856, -14.975], [-0.438, 0.009, -14.976], [-2.222, -5.558, -14.943], [-5.141, -4.614, -14.971], [-1.292, -2.786, -15.005], [-3.368, 0.944, -14.896], [-5.389, 0.022, -13.93], [-4.335, 2.887, -13.84], [-4.193, -6.45, -13.828], [-2.322, -0.963, -13.863], [-7.21, 3.745, -13.818], [-9.181, -1.927, -13.786], [-3.176, -3.701, -13.766], [-6.318, -2.8, -13.738], [-5.297, -9.228, -13.628], [-10.19, -4.633, -13.632], [-7.161, -5.59, -13.715], [-8.044, 0.846, -13.548], [-4.068, -0.899, -12.111], [-2.376, -2.665, -11.74], [-7.934, -7.556, -11.478], [-3.971, -6.872, -11.492], [-5.633, -2.542, -11.467], [-7.77, 3.664, -11.459], [-5.703, -8.467, -11.418], [-9.548, -2.138, -11.406], [-6.438, 0.235, -11.442], [-5.911, 2.343, -10.305], [-8.324, -0.517, -10.106], [-3.62, -0.304, -9.974], [-9.739, -4.107, -9.942], [-2.02, -4.143, -9.824], [-7.876, -5.625, -9.936], [-11.644, -5.622, -9.837], [-5.96, -4.188, -9.709], [-3.981, -5.464, -9.638], [-1.855, 1.206, -9.588], [-5.868, 2.778, -7.895], [-1.909, -2.764, -7.855], [-9.817, -2.846, -7.845], [-7.912, -1.394, -7.872], [-3.951, -1.425, -7.88], [-7.841, -6.91, -7.864], [-7.784, 4.188, -7.802], [-5.895, -8.336, -7.771], [-5.952, -2.768, -7.796], [-3.928, -6.976, -7.788], [-3.926, -0.027, -5.906], [-7.843, -5.552, -5.88], [-0.007, 0.008, -5.853], [-3.916, -5.545, -5.868], [-7.857, 0.001, -5.913], [-5.891, -4.168, -5.86], [-5.879, 1.367, -5.928], [-1.959, -4.144, -5.884], [-1.979, 1.368, -5.841], [-9.808, -4.178, -5.864], [-5.881, -8.317, -3.921], [-5.881, -2.772, -3.921], [-9.802, -2.772, -3.921], [-1.96, -2.772, -3.921], [-5.881, 2.772, -3.921], [-3.921, -1.386, -3.921], [-7.841, -6.931, -3.921], [-7.841, 4.158, -3.921], [-3.921, -6.931, -3.921], [-7.841, -1.386, -3.921], [-3.921, -5.545, -1.96], [-3.921, 0.0, -1.96], [-7.841, 0.0, -1.96], [-11.762, -5.545, -1.96], [-7.841, -5.545, -1.96], [-1.96, 1.386, -1.96], [-5.881, -4.158, -1.96], [-9.802, -4.158, -1.96], [-1.96, -4.158, -1.96], [-5.881, 1.386, -1.96], [-1.96, -2.772, 0.0], [-5.881, -8.317, 0.0], [-5.881, 2.772, 0.0], [-9.802, -2.772, 0.0], [-5.881, -2.772, 0.0], [-3.921, -6.931, 0.0], [-3.921, -1.386, 0.0], [-7.841, -1.386, 0.0], [-7.841, 4.158, 0.0], [-7.841, -6.931, 0.0], [-11.762, -5.545, 1.96], [-3.921, -5.545, 1.96], [-7.841, -5.545, 1.96], [-7.841, 0.0, 1.96], [-3.921, 0.0, 1.96], [-1.96, -4.158, 1.96], [-1.96, 1.386, 1.96], [-5.881, 1.386, 1.96], [-9.802, -4.158, 1.96], [-5.881, -4.158, 1.96], [-9.802, -2.772, 3.921], [-1.96, -2.772, 3.921], [-5.881, -2.772, 3.921], [-5.881, 2.772, 3.921], [-5.881, -8.317, 3.921], [-7.841, 4.158, 3.921], [-3.921, -6.931, 3.921], [-7.841, -6.931, 3.921], [-7.841, -1.386, 3.921], [-3.921, -1.386, 3.921], [-7.828, 0.01, 5.868], [0.001, 0.012, 5.939], [-3.91, 0.002, 5.862], [-7.845, -5.566, 5.924], [-3.907, -5.515, 5.846], [-9.789, -4.165, 5.898], [-1.949, -4.15, 5.876], [-5.891, -4.16, 5.864], [-5.873, 1.38, 5.855], [-1.954, 1.402, 5.876], [-5.864, -8.208, 7.766], [-3.844, -6.902, 7.775], [-3.91, -1.384, 7.812], [-5.933, 2.748, 7.804], [-7.818, -1.345, 7.841], [-1.944, -2.778, 7.842], [-5.874, -2.785, 7.82], [-9.756, -2.758, 7.842], [-7.91, -6.91, 7.947], [-7.851, 4.166, 7.929], [-3.924, 0.174, 9.64], [-5.914, -9.503, 9.746], [-5.866, -4.361, 9.653], [-3.793, -5.532, 9.736], [-5.942, 1.427, 9.804], [-1.893, -4.066, 9.896], [-7.875, -0.06, 9.909], [-9.423, -3.752, 10.033], [-7.887, -5.657, 10.068], [-7.886, 4.553, 10.371], [-3.846, -9.785, 11.061], [-6.269, -7.677, 11.281], [-6.09, 3.282, 11.429], [-5.812, -2.8, 11.378], [-8.101, -2.032, 11.37], [-3.875, -7.15, 11.475], [-4.066, -1.211, 11.48], [-1.84, -2.142, 11.464], [-8.013, -6.579, 12.325], [-4.406, -9.834, 13.512], [-2.513, -4.204, 13.616], [-9.494, -5.167, 13.593], [-7.334, 0.385, 13.684], [-5.457, -3.34, 13.654], [-3.496, 2.39, 13.762], [-4.401, -0.566, 13.762], [-6.422, 3.136, 13.795], [-8.412, -2.324, 13.778], [-3.463, -7.014, 13.821], [-1.508, -1.565, 13.779], [-6.352, -6.163, 13.912], [-2.473, 0.4, 14.828], [-10.337, -3.316, 14.94], [-4.482, -5.183, 14.977], [-7.441, 4.965, 14.966], [-5.365, 1.297, 14.944], [-9.387, -0.524, 14.98], [-5.393, -7.991, 15.004], [-6.403, -1.475, 14.997], [-7.441, -4.27, 14.889], [-8.343, 2.204, 15.04], [-3.48, -2.4, 15.032], [-8.427, -7.022, 15.08], [-4.434, -9.81, 16.609], [-1.523, -1.46, 16.591], [-3.453, -7.011, 16.611], [-8.377, -2.395, 16.582], [-3.462, 2.22, 16.6], [-4.434, -0.54, 16.595], [-5.45, -3.32, 16.604], [-7.372, 0.371, 16.614], [-2.488, -4.236, 16.621], [-9.372, -5.153, 16.605], [-6.412, -6.094, 16.618], [-6.416, 3.147, 16.619], [-2.488, 0.383, 18.02], [-4.451, -5.162, 18.032], [-10.325, -3.313, 18.033], [-5.421, -7.939, 18.031], [-5.417, 1.304, 18.033], [-9.345, -0.542, 18.035], [-7.395, 4.995, 18.042], [-6.409, -1.47, 18.035], [-7.391, -4.236, 18.015], [-8.366, 2.231, 18.045], [-3.47, -2.389, 18.043], [-8.368, -7.01, 18.045], [-5.429, -3.315, 19.524], [-2.489, -4.237, 19.526], [-7.384, 0.384, 19.523], [-6.41, -6.086, 19.521], [-3.464, -7.009, 19.523], [-8.368, -2.391, 19.52], [-3.461, 2.234, 19.523], [-4.449, -9.782, 19.523], [-9.348, -5.161, 19.523], [-4.447, -0.542, 19.523], [-1.509, -1.465, 19.523], [-6.405, 3.152, 19.53], [-4.449, -5.164, 20.991], [-9.346, -0.54, 20.986], [-6.409, -1.465, 20.987], [-5.424, -7.932, 20.99], [-10.331, -3.317, 20.994], [-7.392, -4.238, 20.985], [-2.485, 0.384, 20.986], [-7.386, 5.005, 20.996], [-8.369, -7.009, 20.997], [-3.464, -2.388, 20.993], [-8.365, 2.233, 20.993], [-5.423, 1.308, 20.992], [-5.431, -3.312, 22.452], [-2.483, -4.238, 22.455], [-7.384, 0.385, 22.454], [-6.414, -6.082, 22.456], [-3.458, -7.012, 22.459], [-8.375, -2.388, 22.452], [-3.465, 2.234, 22.459], [-4.445, -9.782, 22.463], [-9.351, -5.162, 22.465], [-4.449, -0.541, 22.458], [-1.5, -1.467, 22.46], [-6.405, 3.157, 22.463]]}}], "notes_on_the_results": {"notes": ["at hole barriers under 0.13 eV the Fermi level is inside r²SCAN's own valence band, whose holes may hold the barrier up", "in 1 of its 2 cells the two crystals have mixed, so the interface isn't abrupt: the barrier there is that of the mixed layer found, and not of the contact's own crystal and face, and the interface energy includes the heat of that reaction, as far as this thin cell and short search let it go", "the search could add or remove atoms at the chemical potentials given, as if from a reservoir, and the interface energy includes what that gained; had the two crystals been their only source, with pure elements left over, the same cells would give 1.06 J/m², or less if those elements reacted in turn"]}, "run_times": ["structure search with the learned potential PET-MAD, 2 runs (240 to 260 atoms): 947 to 1,309 s each on 16 vCPUs (AMD EPYC).", "r²SCAN relaxation in our DFT code, 2 runs (240 to 260 atoms): 308 to 331 s each on 60 vCPUs (Intel Xeon).", "r²SCAN single point in our DFT code (240 atoms): 609 s on 60 vCPUs (Intel Xeon).", "r²SCAN single point in our DFT code (260 atoms): 291 s on 60 vCPUs (Intel Xeon)."]}